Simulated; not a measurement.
{"formula": "BiInTeS2", "space_group": "P2_1/m", "property": "point defect", "of": {"defect": "Ni on In's site"}, "method": {"name": "HSE06 supercell at one k-point, with the atoms held where r²SCAN+rVV10 left them after a search in PBEsol, and corrected for its size", "program": "VASP 6.6.1, with our DFT code for the band gap and the permittivities, and pydefect 0.10.1 for the correction", "known_error": "Twelve levels of V to Ni in five semiconductors, none an oxide or halide, lay 0.2 eV too near the valence band on average and up to 0.75."}, "notes": ["Charges from +3 to −3 were calculated, in a supercell of 50 atoms whose images lie 11.0 Å apart. There, at one mean-value k-point, away from Γ, VASP relaxed 36 defect structures with PBEsol, and then, with r²SCAN+rVV10, the best at each charge that the defect held. A relaxation stops, often at its first step in the second functional, once it is predicted to gain under 4 meV more in the first or 8 meV in the second, and that gain is counted. One that runs out of steps may have up to 50 meV left. The size correction (after Kumagai and Oba) uses a static permittivity of 20 to 109 by axis.", "Only the nearest neighbours are listed, so longer bonds may be left out.", "The remaining notes are on the crystal's structure and ground state.", "With spin–orbit coupling a gap in r²SCAN+rVV10 is usually too narrow, so it needn't be nearer the real one than the gap without."], "caution": "Some of these results are doubtful; see the notes after them.", "structure": {"cell": {"a": 6.748, "b": 5.321, "c": 7.947, "beta": 96.66}, "sites": [["Bi", "2e", 0.2416, 0.25, 0.4084], ["In", "2e", 0.1172, 0.25, 0.8619], ["Te", "2e", 0.4946, 0.25, 0.7628], ["S", "2e", 0.9015, 0.25, 0.5711], ["S", "2e", 0.9453, 0.25, 0.1215]], "relaxed_in": "r²SCAN+rVV10", "starting_structure": "a calculated one from the Alexandria database"}, "values": {"host_band_gap_eV": 1.61, "stable_charges": [3, 1, -1], "transition_levels": [{"charges": "+3/+1", "above_valence_band_eV": 0.26, "below_conduction_band_eV": 1.35}, {"charges": "+1/-1", "above_valence_band_eV": 0.81, "below_conduction_band_eV": 0.8}]}, "ground_state": {"method": "r²SCAN+rVV10", "program": "our DFT code", "energy_above_hull_meV_per_atom": 110, "magnetic_order": "none"}, "notes_on_the_results": {"notes": ["VASP then ran HSE06 on eight of the defect's structures and on the perfect cell, with the atoms held. Those are the states that were stable in r²SCAN or might become so, with any other spin that lay lowest in PBEsol but that neither of the two could hold, and the hybrid hasn't tested any other charge. The valence-band top is the perfect cell's highest level, moved by r²SCAN's step from its k-point to the true top, and the gap of 1.6 eV is HSE06's by our DFT code. These values leave out spin–orbit coupling, which narrows the ground state's gap by 0.12 eV.", "As the Fermi level rises through the gap, the defect's charge goes from +3 to +1, then −1. (+3/+1) lies 0.26 eV above the valence-band top and 1.35 eV below the conduction-band bottom. It takes more than one electron at once (negative U), and there the charge +2 lies 0.21 eV higher. (+1/−1) lies 0.81 eV above the valence-band top and 0.80 eV below the conduction-band bottom. It takes more than one electron at once (negative U), and there the charge 0 lies 0.26 eV higher.", "Counting from the valence-band top, the study from r²SCAN+rVV10's energies, in the same gap, has (+3/+1) at 0.25 eV; (+1/−1) at 0.85 eV; (−1/−2) at 1.58 eV.", "At a charge of −1, with two unpaired electrons and 82% of the atoms' spin on one Ni, it has 4 S at 2.27 to 2.52 Å and 1 Te at 2.73 Å, where In had 4 S at 2.48 to 2.70 Å and 1 Te at 2.75 Å. At a charge of +1, it has 4 S at 2.15 to 2.23 Å, where In had 4 S at 2.48 to 2.70 Å and 1 Te at 2.75 Å (of which 1 Te is now 3.42 Å away), and lies 0.6 Å off the site, and one S atom has moved 0.8 Å towards the defect's site. At a charge of +3, it has 4 S at 2.20 to 2.24 Å and 1 Te at 2.74 Å, where In had 4 S at 2.48 to 2.70 Å and 1 Te at 2.75 Å, and lies 0.7 Å off the site, and one Te atom has moved 1.8 Å off its site, and one S and one Te have formed a bond of 2.51 Å.", "At a charge of +3, HSE06 leaves a force of 0.9 eV/Å, net of any in the perfect cell, on an atom, so that state might gain up to some tenths of an eV by relaxing.", "Where Ni has a partly filled d or f shell, its levels are less sure, since its structures and spins come from semilocal functionals, and a hybrid too can misplace such a shell. That near the valence-band top, and at so high a charge, (+3/+1) may not lie in the gap at all, given the error of the correction for the cell's size.", "The remaining notes are on the crystal's structure and ground state.", "Spin–orbit coupling narrows the gap in r²SCAN+rVV10 little, if at all. In our tests on such compounds of Pb, Bi or Po, that gap was typically 20 to 30% narrower than HSE06's, which may itself be too wide."]}, "run_times": {"this_property": ["Our DFT code, r²SCAN single point, 2 runs (10 atoms): 6 s (36 k-points) and 17 s (150 k-points) on 4 vCPUs (AMD EPYC).", "Our DFT code, r²SCAN single point with band energies (10 atoms, 36 k-points, bands at 97 k-points): 9 s on 16 vCPUs (AMD EPYC).", "Our DFT code, r²SCAN single point with band energies, 4 runs (10 atoms): from 9 s (36 k-points, bands at 10 k-points) to 22 s (36 k-points, bands at 67 k-points) on 4 vCPUs, summing to 55 s.", "Our DFT code, HSE06 single point with band energies (10 atoms, 75 k-points, bands at 9 k-points): 6.4 min on 16 vCPUs (AMD EPYC).", "Our DFT code, r²SCAN DFPT Γ-point phonons, permittivity and Born charges with their ground state (10 atoms, 60 k-points, 280-point k-mesh for the density and further k-points of its own for the field's response): 98 s on 16 vCPUs (AMD EPYC).", "Our DFT code, r²SCAN DFPT Γ-point phonons with their ground state (10 atoms, 210 k-points): 56 s on 16 vCPUs (AMD EPYC).", "pydefect, finite-size charge corrections, 50 runs: 2 to 4 s each on 4 vCPUs (AMD EPYC), summing to 2.3 min.", "Its runs, timed or not, include those on the perfect crystal, and the semilocal search for the defect's structures."]}}